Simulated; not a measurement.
{"formula": "AgAuTe2Se2", "space_group": "P2/c", "property": "band gap", "method": {"name": "HSE06, without phonons or spin–orbit coupling, but for the values that name the coupling", "program": "dft", "known_error": "In our tests HSE06 closed several narrow gaps, of up to 0.3 eV, and an optical one of 0.75 eV. A zero can also be false where the real crystal has a lower symmetry."}, "notes": ["The calculation keeps the crystal's symmetry, so it could miss a gap that needs orbitals or charges to order, or atoms to pair.", "The remaining notes are on the crystal's structure and ground state.", "r²SCAN+rVV10 puts Cu's and Ag's filled d levels too high, so such a compound's gap is typically 0.6 to 1.1 eV too narrow, and can close."], "values": {"band_gap_eV": 0.0, "band_gap_with_spin_orbit_eV": 0.0}, "structure": {"cell": {"a": 8.644, "b": 4.363, "c": 9.745, "beta": 122.68}, "sites": [["Ag", "2e", 0, -0.017, 0.25], ["Au", "2b", 0.5, 0.5, 0], ["Te", "4g", 0.3008, 0.0985, 0.5528], ["Se", "4g", 0.2153, 0.4516, 0.7176]], "relaxed_in": "r²SCAN+rVV10", "starting_structure": "a calculated one, made by putting other elements into a structure from the Materials Project or the Crystallography Open Database and relaxing it with the learned potential PET-OMat"}, "ground_state": {"method": "r²SCAN+rVV10", "program": "dft", "energy_above_hull_meV_per_atom": 32, "band_gap_eV": 0.0, "band_gap_with_spin_orbit_eV": 0.0, "magnetic_order": "none"}, "notes_on_the_results": {"notes": ["The valence and conduction bands overlap, by at least 0.10 eV.", "When HSE06 is made self-consistent with spin–orbit coupling, any gap is still under 0.05 eV."]}, "run_times": {"this_property": ["HSE06 single point with band energies (12 atoms, 48 k-points, bands at 5 k-points): 42 s on 16 vCPUs (AMD EPYC).", "HSE06 single point (12 atoms, 48 k-points): 31 s on 16 vCPUs (AMD EPYC).", "HSE06+SOC single point with band energies (12 atoms, 48 k-points, bands at 2 k-points): 4.8 min on 16 vCPUs (AMD EPYC).", "Together these used 95 vCPU-minutes."]}}